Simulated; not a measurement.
{"formula": "CsAlSnF6", "space_group": "Cm", "property": "spin–orbit splittings at the band edges", "method": {"name": "r²SCAN with spin–orbit coupling", "program": "dft", "known_error": "In our tests on 11 semiconductors with no atom heavier than tellurium, r²SCAN's split-off energies were typically 5% under the measured ones (in Carrier and Wei, arXiv:cond-mat/0403409), while its gaps are usually too narrow, and its spin splittings have had only one test against measurement (Sakano et al., arXiv:1205.3005)."}, "notes": ["The bands, and so the gap, were made self-consistent with spin–orbit coupling, with no atom moved.", "Coordinates of k are in the reciprocal axes of the conventional cell.", "The remaining notes are on the crystal's structure and ground state.", "The gap of a halide in r²SCAN is typically 25 to 35% too narrow, by our tests."], "caution": "The crystal's structure or ground state is in some doubt; see the notes after the results.", "structure": {"cell": {"a": 9.471, "b": 5.707, "c": 5.865, "beta": 90.2}, "sites": [["Cs", "2a", 0, 0, 0], ["Al", "2a", 0.3453, 0, 0.4211], ["Sn", "2a", 0.6579, 0, 0.5085], ["F", "2a", 0.2142, 0, 0.6292], ["F", "2a", 0.5026, 0, 0.223], ["F", "4b", 0.2567, 0.229, 0.2598], ["F", "4b", 0.4526, 0.219, 0.5662]], "relaxed_in": "r²SCAN", "starting_structure": "a calculated one from the Alexandria database"}, "values": {"r²SCAN_gap_without_the_coupling_eV": 4.96, "r²SCAN_gap_with_the_coupling_eV": 4.93, "valence_top_at": "near k = (0, 0.67, 0.5)", "conduction_bottom_at": "zone-boundary point k = (0, 0, 0.5)", "valence_spin_splitting_meV": 7, "conduction_spin_splitting_meV": 0, "conduction_spin_splitting_coefficient_α_eV_Å": "under 0.05"}, "ground_state": {"method": "r²SCAN", "program": "dft", "energy_above_hull_meV_per_atom": 28, "magnetic_order": "none"}, "notes_on_the_results": {"notes": ["Without the coupling, neither edge is a threefold level that lies clear of the other bands, so no split-off energy is given.", "Spins at the valence edge: the band's two branches lie 7.5 meV apart. The edge is a valley away from the k-points at which time reversal makes them meet, so it has no linear coefficient. Of such points the band comes nearest to the edge at the zone-boundary point k = (1, 0, −0.5), 102 meV lower, near which its branches part by 2αk, with α of 0.05 eV Å along [1 0 0] and next to nothing across it.", "Spins at the conduction edge: the band's two branches lie within 1 meV of each other. Near the zone-boundary point k = (0, 0, 0.5) they have no splitting that is linear in k, or one with a coefficient under 0.05 eV Å. The fit gives about 0.048, which is too small to be resolved here.", "The remaining notes are on the crystal's structure and ground state.", "The crystal's relaxation began in space group P1 with 9 atoms in the primitive cell, and ended within 0.03 Å of the higher symmetry of space group Cm.", "Another structure of this formula, one built by analogy with a form of CsCuAlF₆, in space group Cc, lies 28 meV per atom below the crystal."]}, "run_times": {"this_property": ["r²SCAN+SOC single point with band energies (9 atoms, 60 k-points, with a search for the band edges over many further k-points): 45 s on 16 vCPUs (Intel Xeon)."]}}